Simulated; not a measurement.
{"material": "amorphous SiO₂/largely crystalline HfO₂ with an oxide layer of 75% Tc and 25% Na", "family": "dipole layers between amorphous silica and largely crystalline hafnia", "design": {"dopant": "Na", "codopant": "Tc", "share": 75}, "added_cations_1e14_per_cm2": {"Na": 1.81, "Tc": 5.44}, "method": "Learned potentials made this structure. NEP89 quenched the two films, and PET-MAD relaxed them, and then, with every mass set to 25 u, melted the middle of the stack at 5000 K, held it at 3200 K for 4.5 ps, cooled it to 1400 K in 9 ps and then to 100 K, and relaxed it. r²SCAN at 500 eV (PAW, Γ point, dipole correction) then relaxed it for up to 12 steps, towards 0.12 eV/Å. Atoms tagged 0 stayed where the potentials put them, and those tagged 2 moved as one body. The undoped stacks' and crystalline oxides' values were calculated beforehand in the DFT code, with the same PAW files. A threshold shift is the vacuum step of a blank, which is the same stack with a layer of HfO₂, less this stack's. In trials with Tc alone, no chain of bonds joined the silica to the hafnia in 8 of 11 cells. The shift of such a cell is that of two separate faces with the oxide between them, and not of a bonded gate stack.", "check_against_measurements": "This method missed its check: for six elements, differences between mean shifts were 0.32 V off, where 0.25 was allowed and predicting no change gives 0.44. That supports a large change's direction, and not its size. The other quantities are unchecked. No measured shift was compared for Na. No measured shift was compared for Tc.", "limits": "There is no silicon channel, gate metal or fixed charge, and the layer was put at the interface by hand. The potentials have no explicit long-range electrostatics. PET-MAD's energies favour large dipoles more than r²SCAN's do, so it probably exaggerates differences between layers. The slab's free faces can set its gap. The melt's height is fixed by an assumed volume for each oxide, which the added thickness mostly repeats.", "note": "This is one small glass. Its step scatters from glass to glass by 0.6 to 1.2 V, depending on the layer, so only the mean of many is a prediction. A state's shares are as the DFT code divides it among the atoms, and another division would give other shares.", "zero_of_the_shifts": "The blank only adds HfO₂ to HfO₂, which should shift nothing, yet its vacuum step lies 0.26 ± 0.05 V from that of the stack with no layer, for an unknown cause. So the zero of these shifts is unsure by about that much, and those from the blank were mostly more negative than the measured ones.", "r2SCAN": {"vacuum_step_hafnia_less_silica_eV": -0.781, "slab_gap_eV": 0.709, "highest_filled_state_shares": {"Si": 0.04, "O": 0.95, "Hf": 0.0, "Tc": 0.0, "Na": 0.01}, "lowest_empty_state_shares": {"Si": 0.0, "O": 0.47, "Hf": 0.02, "Tc": 0.5, "Na": 0.0}, "threshold_shift_V": -0.727, "largest_force_left_eV_per_angstrom": 0.287, "dopants": {"Na": {"effective_coordination_number": 4.37, "oxygen_bond_angstrom": 2.403, "share_of_its_oxygens_on_Si": 0.64, "share_of_its_oxygens_on_Hf": 0.18}, "Tc": {"effective_coordination_number": 3.88, "oxygen_bond_angstrom": 1.712, "share_of_its_oxygens_on_Si": 0.04, "share_of_its_oxygens_on_Hf": 0.38}}, "Si_O_Si_bridges": 47, "oxygens_on_one_Si": 2, "O_O_bonds": 0}, "structure_from_the_learned_potentials": {"cell_angstrom": [10.5, 10.5, 32.0], "elements": "Si O O O O O O Si O Si O O Si O Si Si O O O O O O O Si O Si Si Si O Si O O Si O Si O O O Si Si O O O O O O Si Si O O O O O O Si Si O O O O O Si Si O O O O Si O Si O Si O Hf Hf O Hf Hf Hf O O Hf Hf O O Hf Hf O Hf O O O O O O O Hf O Hf Hf O O O Hf O O O O O O Hf O O Hf O O O Hf O O O Hf O O O Hf O Hf O O O O O O O Hf Hf O Hf Hf O O O O O O Tc Na O O Tc Tc O O O O O O O Tc Tc O O O Tc O O O O O O Na O O", "tags": "000101010101000101100110101010011100000101101001111000110010110010111110122221212221221211212122211112212211221111111222222112211121212112212111111111111111111111111111111111", "positions_angstrom": [[4.192, 7.309, 6.566], [10.113, 2.678, 7.242], [5.676, 0.878, 5.444], [5.543, 4.504, 12.305], [7.445, 2.252, 6.949], [5.368, 7.296, 12.691], [2.158, 2.069, 6.72], [4.804, 8.678, 12.017], [2.629, 6.923, 6.338], [9.987, 3.186, 13.239], [1.363, 6.406, 8.666], [5.22, 6.042, 10.388], [7.486, 5.762, 8.9], [6.693, 7.176, 8.787], [5.198, 10.013, 6.263], [8.482, 0.312, 10.143], [8.448, 8.192, 6.699], [7.716, 4.732, 10.105], [9.865, 6.053, 10.721], [10.499, 6.681, 6.298], [5.989, 3.708, 5.576], [5.296, 1.063, 10.087], [1.25, 7.839, 10.813], [3.377, 1.341, 7.516], [0.954, 9.658, 12.679], [1.363, 6.176, 7.038], [0.492, 0.554, 11.929], [5.959, 2.256, 6.326], [3.25, 8.717, 12.363], [1.162, 3.162, 7.402], [6.44, 9.789, 7.284], [9.072, 3.813, 12.053], [0.909, 6.364, 10.238], [9.919, 0.066, 10.836], [8.837, 1.728, 7.546], [5.156, 6.067, 6.206], [8.263, 9.516, 9.102], [6.666, 4.734, 7.946], [5.213, 7.354, 9.404], [1.841, 5.176, 12.725], [4.788, 8.552, 5.66], [5.118, 2.067, 12.535], [8.093, 1.617, 16.988], [4.737, 2.256, 7.426], [7.474, 0.698, 11.354], [1.644, 3.34, 8.957], [6.424, 5.077, 6.352], [5.796, 0.857, 11.545], [0.16, 1.4, 15.982], [3.593, 3.179, 10.712], [0.654, 4.296, 13.429], [8.926, 6.031, 8.216], [8.643, 1.626, 9.154], [3.774, 10.405, 6.932], [4.312, 3.436, 12.177], [8.654, 5.19, 11.353], [4.245, 7.67, 8.163], [7.83, 5.786, 5.851], [5.039, 8.583, 10.407], [1.404, 4.589, 6.715], [1.676, 6.782, 13.162], [1.734, 8.241, 12.316], [8.938, 6.659, 6.706], [8.978, 0.225, 6.934], [10.377, 1.643, 12.985], [2.813, 1.052, 9.013], [1.741, 5.252, 11.09], [2.418, 2.278, 10.012], [1.607, 1.502, 11.188], [5.926, 6.002, 11.911], [5.488, 10.035, 12.484], [8.029, 9.513, 7.492], [7.839, 9.532, 22.896], [9.604, 1.522, 26.13], [4.357, 9.355, 25.029], [0.858, 7.916, 26.553], [6.106, 1.52, 26.13], [2.532, 5.827, 22.462], [9.604, 6.771, 26.129], [4.531, 1.59, 22.408], [2.606, 8.239, 24.736], [7.854, 9.358, 25.032], [2.606, 6.768, 26.126], [6.127, 6.992, 20.889], [0.852, 5.476, 26.495], [0.856, 4.105, 25.027], [9.672, 5.812, 22.47], [7.85, 5.478, 26.502], [2.706, 0.321, 22.369], [0.837, 10.033, 22.812], [7.857, 2.67, 26.556], [8.719, 2.438, 19.433], [6.106, 2.991, 24.74], [1.28, 2.758, 18.886], [7.857, 7.92, 26.556], [4.355, 7.917, 26.555], [7.854, 4.108, 25.03], [9.71, 10.22, 18.1], [8.009, 0.695, 19.094], [6.192, 0.455, 22.365], [4.202, 9.597, 16.455], [2.606, 2.988, 24.735], [4.354, 2.667, 26.554], [7.702, 8.304, 21.193], [7.851, 0.229, 26.504], [9.594, 0.269, 24.545], [6.085, 4.068, 21.025], [4.411, 9.582, 22.891], [0.858, 2.667, 26.554], [2.601, 0.264, 24.544], [4.415, 8.326, 21.131], [7.938, 6.879, 22.608], [0.852, 6.871, 22.486], [4.211, 3.144, 21.216], [1.918, 7.433, 18.002], [9.815, 7.176, 17.47], [7.829, 4.381, 22.916], [0.856, 9.355, 25.028], [9.604, 8.243, 24.741], [6.101, 0.268, 24.544], [0.852, 0.226, 26.497], [4.356, 4.106, 25.027], [2.602, 5.514, 24.543], [4.28, 6.887, 22.597], [7.659, 8.167, 18.937], [6.106, 6.768, 26.129], [6.1, 5.517, 24.543], [6.116, 5.635, 22.406], [0.895, 4.321, 22.823], [2.899, 9.65, 20.823], [4.356, 0.226, 26.5], [8.023, 5.415, 18.66], [6.107, 8.241, 24.741], [6.681, 1.451, 20.545], [9.593, 5.518, 24.544], [7.945, 3.031, 21.243], [9.511, 0.358, 22.449], [9.605, 2.992, 24.741], [2.606, 1.519, 26.127], [0.784, 3.431, 20.884], [4.355, 5.475, 26.499], [6.082, 9.514, 20.927], [4.31, 4.36, 22.884], [9.508, 4.492, 20.97], [9.008, 9.75, 15.349], [6.367, 10.409, 18.014], [2.712, 2.02, 18.209], [6.1, 2.959, 9.39], [6.249, 7.872, 16.65], [2.828, 6.975, 20.502], [8.598, 3.133, 16.305], [2.264, 6.129, 19.012], [2.662, 4.499, 20.844], [2.958, 2.489, 16.626], [9.483, 7.169, 20.46], [7.829, 1.632, 22.754], [7.562, 6.131, 12.112], [1.085, 9.314, 16.149], [4.593, 8.314, 18.896], [5.378, 9.03, 17.502], [8.827, 6.872, 18.793], [0.751, 5.318, 19.239], [7.262, 4.126, 16.41], [8.994, 3.146, 14.532], [10.234, 10.286, 16.368], [8.888, 10.06, 20.626], [3.16, 4.255, 13.044], [2.449, 0.35, 18.222], [10.086, 2.031, 21.635], [4.11, 2.435, 19.2], [2.286, 2.039, 21.402], [1.109, 9.366, 19.414], [9.82, 3.872, 17.161], [3.367, 5.15, 18.198]]}, "structure_after_r2SCAN": {"cell_angstrom": [10.5, 10.5, 32.0], "elements": "Si O O O O O O Si O Si O O Si O Si Si O O O O O O O Si O Si Si Si O Si O O Si O Si O O O Si Si O O O O O O Si Si O O O O O O Si Si O O O O O Si Si O O O O Si O Si O Si O Hf Hf O Hf Hf Hf O O Hf Hf O O Hf Hf O Hf O O O O O O O Hf O Hf Hf O O O Hf O O O O O O Hf O O Hf O O O Hf O O O Hf O O O Hf O Hf O O O O O O O Hf Hf O Hf Hf O O O O O O Tc Na O O Tc Tc O O O O O O O Tc Tc O O O Tc O O O O O O Na O O", "tags": "000101010101000101100110101010011100000101101001111000110010110010111110122221212221221211212122211112212211221111111222222112211121212112212111111111111111111111111111111111", "positions_angstrom": [[4.192, 7.309, 6.566], [10.113, 2.678, 7.242], [5.676, 0.878, 5.444], [5.636, 4.474, 12.237], [7.445, 2.252, 6.949], [5.321, 7.265, 12.686], [2.158, 2.069, 6.72], [4.824, 8.681, 12.024], [2.629, 6.923, 6.338], [10.06, 3.267, 13.28], [1.363, 6.406, 8.666], [5.209, 6.033, 10.371], [7.486, 5.762, 8.9], [6.693, 7.176, 8.787], [5.198, 10.013, 6.263], [8.499, 0.312, 10.144], [8.448, 8.192, 6.699], [7.762, 4.74, 10.107], [9.91, 6.076, 10.744], [10.499, 6.681, 6.298], [5.989, 3.708, 5.576], [5.34, 1.018, 10.084], [1.292, 7.883, 10.801], [3.377, 1.341, 7.516], [0.968, 9.703, 12.677], [1.363, 6.176, 7.038], [0.494, 0.603, 11.941], [5.959, 2.256, 6.326], [3.274, 8.811, 12.357], [1.162, 3.162, 7.402], [6.44, 9.789, 7.284], [9.068, 3.91, 12.164], [0.943, 6.402, 10.241], [9.945, 0.099, 10.829], [8.837, 1.728, 7.546], [5.156, 6.067, 6.206], [8.263, 9.516, 9.102], [6.666, 4.734, 7.946], [5.213, 7.354, 9.404], [1.941, 5.23, 12.692], [4.788, 8.552, 5.66], [5.142, 2.05, 12.519], [8.902, 2.507, 17.538], [4.737, 2.256, 7.426], [7.515, 0.702, 11.37], [1.644, 3.34, 8.957], [6.424, 5.077, 6.352], [5.84, 0.838, 11.546], [0.755, 2.089, 16.089], [3.624, 3.171, 10.693], [0.772, 4.33, 13.376], [8.926, 6.031, 8.216], [8.643, 1.626, 9.154], [3.774, 10.405, 6.932], [4.375, 3.435, 12.141], [8.675, 5.24, 11.363], [4.245, 7.67, 8.163], [7.83, 5.786, 5.851], [5.046, 8.574, 10.415], [1.404, 4.589, 6.715], [1.755, 6.832, 13.135], [1.768, 8.302, 12.303], [8.938, 6.659, 6.706], [8.978, 0.225, 6.934], [10.374, 1.707, 12.992], [2.813, 1.052, 9.013], [1.821, 5.306, 11.063], [2.431, 2.286, 10.009], [1.613, 1.543, 11.198], [5.934, 6.005, 11.884], [5.564, 10.009, 12.487], [8.029, 9.513, 7.492], [8.988, 10.226, 23.35], [10.764, 2.232, 26.595], [5.516, 10.065, 25.494], [2.017, 8.626, 27.019], [7.265, 2.23, 26.596], [3.689, 6.53, 22.924], [10.764, 7.481, 26.594], [5.674, 2.307, 22.876], [3.766, 8.948, 25.202], [9.014, 10.068, 25.498], [3.765, 7.478, 26.591], [7.279, 7.708, 21.359], [2.012, 6.185, 26.961], [2.015, 4.814, 25.493], [10.824, 6.52, 22.933], [9.01, 6.188, 26.968], [3.862, 1.018, 22.818], [1.996, 10.734, 23.274], [9.016, 3.38, 27.021], [9.91, 3.11, 19.954], [7.265, 3.7, 25.206], [2.397, 3.692, 19.319], [9.016, 8.629, 27.022], [5.514, 8.626, 27.02], [9.014, 4.818, 25.496], [10.732, 11.05, 18.441], [9.079, 1.443, 19.576], [7.328, 1.164, 22.828], [5.261, 10.274, 16.95], [3.765, 3.698, 25.201], [5.513, 3.377, 27.02], [8.852, 9.001, 21.642], [9.01, 0.938, 26.97], [10.753, 0.979, 25.01], [7.241, 4.806, 21.5], [5.565, 10.29, 23.344], [2.017, 3.376, 27.019], [3.76, 0.974, 25.009], [5.568, 9.047, 21.582], [9.093, 7.59, 23.075], [2.008, 7.57, 22.961], [5.363, 3.864, 21.676], [3.12, 8.429, 18.434], [11.048, 8.047, 17.942], [9.002, 5.089, 23.379], [2.015, 10.064, 25.493], [10.764, 8.952, 25.206], [7.26, 0.977, 25.01], [2.012, 0.935, 26.963], [5.515, 4.815, 25.493], [3.762, 6.224, 25.008], [5.431, 7.598, 23.05], [8.806, 8.772, 19.353], [7.265, 7.478, 26.595], [7.259, 6.227, 25.008], [7.268, 6.356, 22.874], [2.052, 5.021, 23.307], [4.066, 10.382, 21.25], [5.515, 0.935, 26.966], [9.398, 6.08, 18.958], [7.266, 8.951, 25.206], [7.762, 2.214, 21.007], [10.753, 6.228, 25.009], [9.091, 3.751, 21.719], [10.661, 1.035, 22.908], [10.765, 3.702, 25.206], [3.765, 2.229, 26.593], [1.948, 4.104, 21.415], [5.515, 6.184, 26.964], [7.236, 10.233, 21.37], [5.463, 5.065, 23.345], [10.695, 5.199, 21.422], [9.664, 10.325, 15.891], [7.486, 11.025, 18.46], [3.82, 2.981, 18.59], [6.165, 2.908, 9.369], [7.311, 8.532, 17.058], [3.957, 7.704, 20.964], [9.286, 3.805, 16.465], [3.392, 7.064, 19.384], [3.794, 5.203, 21.324], [4.044, 3.519, 17.028], [10.62, 7.883, 20.941], [8.979, 2.324, 23.196], [7.562, 6.21, 12.056], [1.884, 10.08, 16.314], [5.735, 8.953, 19.36], [6.47, 9.68, 17.941], [10.073, 7.585, 19.23], [1.853, 6.324, 19.587], [8.029, 4.891, 16.593], [9.236, 3.325, 14.694], [11.012, 10.988, 16.657], [10.004, 10.783, 21.058], [3.266, 4.318, 13.001], [3.56, 1.313, 18.542], [11.267, 2.719, 22.168], [5.23, 3.335, 19.582], [3.46, 2.71, 21.803], [2.274, 10.306, 19.721], [10.674, 4.628, 16.892], [4.464, 6.038, 18.59]]}, "run_times": ["melt and quench of 2 cells with the learned potential PET-MAD, 64 runs (174 atoms): 2,402 to 5,936 s each on 4 vCPUs (AMD EPYC, Intel Xeon).", "r²SCAN relaxation, 128 runs (174 atoms): 200 to 1,229 s each on 16 vCPUs (AMD EPYC, Intel Xeon).", "HSE06 single point, 3 runs (174 atoms): 1,116 to 1,695 s each on 16 vCPUs (Intel Xeon)."]}